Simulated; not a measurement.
{"formula": "Na2LaBiO4", "space_group": "P2/m", "property": "Bader charges", "method": {"name": "r²SCAN, with Bader's analysis of the density", "program": "our DFT code", "known_error": "In our tests on over 100 crystals, our DFT code's and VASP's mean charges of an element differed by 0.01 e in the median, and by about 0.3 e at most, in perchlorates, where our DFT code's match a calculation with all the electrons."}, "notes": ["A Bader charge is not an oxidation state: in a salt it's usually smaller, and in an alloy it also counts how the atoms share the space.", "Our own script averages the atoms' charges, and gives any maximum of the density on a bond between two like atoms of a non-metal or metalloid to those atoms.", "The values leave out spin–orbit coupling.", "The remaining notes are on the crystal's structure and ground state.", "With spin–orbit coupling a gap in r²SCAN is usually too narrow, so it needn't be nearer the real one than the gap without."], "structure": {"cell": {"a": 5.941, "b": 3.596, "c": 6.188, "beta": 110.05}, "sites": [["Na", "1a", 0, 0, 0], ["Na", "1f", 0, 0.5, 0.5], ["La", "1e", 0.5, 0.5, 0], ["Bi", "1g", 0.5, 0, 0.5], ["O", "2m", 0.2767, 0, 0.7576], ["O", "2n", 0.2704, 0.5, 0.2585]], "relaxed_in": "r²SCAN", "starting_structure": "a calculated one from the Alexandria database"}, "values": {"mean_charges_e": {"Na": 0.87, "La": 2.03, "Bi": 1.77, "O": -1.38}, "mean_basin_volumes_Å3": {"Na": 8.9, "La": 18.6, "Bi": 18.8, "O": 17.3}}, "ground_state": {"method": "r²SCAN", "program": "our DFT code", "energy_above_hull_meV_per_atom": 87, "magnetic_order": "none"}, "notes_on_the_results": {"notes": ["The remaining notes are on the crystal's structure and ground state.", "Without spin–orbit coupling, a wide gap in r²SCAN of an oxide of Bi is typically within about 10% of the measured edge of absorption."]}, "run_times": {"this_property": ["Our DFT code, r²SCAN single point with Bader charges (8 atoms, 320 k-points): 13 s on 4 vCPUs (AMD EPYC)."]}}